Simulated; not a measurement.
{"formula": "BaCu3S3", "space_group": "Pm-3n", "property": "electric field gradients and quadrupole couplings", "method": {"name": "r²SCAN", "program": "dft", "known_error": "In our tests on 74 crystals, 83 quadrupole couplings of various elements lay typically 10% from the measured ones, and within 25% four times in five, though small ones can be far off."}, "notes": ["The gradients are for atoms at rest. Vzz is the tensor's principal value of largest size. A coupling is the size of eQVzz/h, for the isotope's tabulated quadrupole moment Q (Stone, IAEA, INDC(NDS)-0833, 2021)."], "caution": "Some of these results are doubtful; see the notes after them.", "values": {"sites": {"Ba": {"Vzz_1e21_V_per_m2": 0.0}, "Cu": {"Vzz_1e21_V_per_m2": -0.46, "asymmetry": 0.0, "Vzz_axis": "along ⟨100⟩", "isotope": "63Cu", "quadrupole_coupling_size_MHz": 2.47, "highest_NQR_line_MHz": 1.23}, "S": {"Vzz_1e21_V_per_m2": 3.74, "asymmetry": 0.0, "isotope": "33S", "quadrupole_coupling_size_MHz": 6.28, "highest_NQR_line_MHz": 3.14}}}, "structure": {"cell": {"a": 6.466}, "sites": [["Ba", "2a", 0, 0, 0], ["Cu", "6c", 0.25, 0, 0.5], ["S", "6d", 0.25, 0.5, 0]], "relaxed_in": "r²SCAN", "starting_structure": "a calculated one from the Alexandria database"}, "ground_state": {"method": "r²SCAN", "program": "dft", "energy_above_hull_meV_per_atom": 0, "magnetic_order": "none"}, "notes_on_the_results": {"notes": ["Among the atoms of Cu, Vzz lies along 3 different directions.", "By Löwdin's projections, Cu's d orbitals hold 9.71 electrons, and dxy + dx²−y² − (dxz + dyz)/2 − dz² is +0.07, with z along the axis of Vzz. These counts move charge from anions to cations, so they compare only between sites with like neighbours, and to about 0.03 electron. A positive imbalance makes Vzz more positive, but uneven p orbitals, which aren't counted, often outweigh it.", "At S, a coarser mesh of k-points may change the gradient by up to a quarter, or by 0.04 × 10²¹ V/m² where it is small."]}, "run_times": {"this_property": ["r²SCAN single point with electric field gradients, 2 runs (14 atoms): 16 s (500 k-points) and 23 s (686 k-points) on 4 vCPUs (AMD EPYC).", "r²SCAN single point (14 atoms, 500 k-points): 25 s on 4 vCPUs (AMD EPYC).", "Together these used 4.3 vCPU-minutes."]}}